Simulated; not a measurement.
{"material": "amorphous Ta₈₇Te₁₃ oxide", "family": "optical oxide films and glasses", "design": {"base": "Ta", "second": "Te", "second_percent": 13, "third": null, "third_percent": 0, "fourth": null, "fourth_percent": 0}, "nominal_atomic_percent": {"O": 70.89, "Ta": 25.33, "Te": 3.78}, "method": "One cell of this glass, which learned potentials quenched from the melt and DFT then relaxed. One cell's values scatter about the glass's. Springs kept the hot anions from pairing. So fast a quench leaves more disorder than a real glass has, and the composition may really crystallise or unmix. VASP then calculated the cells in r²SCAN+rVV10 at one k-point, without spin. A cell counts as relaxed if no force is over 0.15 eV/Å. A learned potential proposes how the ions follow a strain or a field, and directions in which it slides are pinned. That can leave one cell's modulus a fifth too high. The moduli are Voigt's averages, an upper bound. Neighbours are counted within 1.32 times the cation's usual distance to its three nearest anions, and their means are over the cations. The mean bond length averages each kind of bond's median. The formation energy is from the elements' crystals and molecules, whose runs had their own cutoff and k-meshes, with no correction. The electrons' responses are plain r²SCAN's. The spectrum is of independent electrons on a finer mesh, with the empty bands raised by HSE06's shift. Tauc's line is fitted where α is 30,000 to 200,000 per cm, and no gap is given where it ends well below the cells' lowest transitions. The index is at 633 nm, from ε∞ in a finite field, with that spectrum's dispersion.", "check_against_measurements": {"summary": "Against measurements on dense films and bulk glasses of oxides and oxynitrides, this method's mean error, and its root-mean-square error in a change, were: density 1% low and 5% (45 cases); Young's modulus 18% low and 21% (29 cases); index 1% high and 3% (34 cases); dielectric constant κ 3% low and 37% (76 cases); Tauc gap 13% low and 23% (31 cases, and 1 with no value). Over amorphous materials of all sorts, they were 1% high and 2% for 50 bond lengths, and 1% high and 13% for 53 coordination numbers. No formation energy or thermal conductivity was compared.", "properties": {"density": {"bar": "met", "least_change_taken_as_resolved": "12%"}, "Young's modulus": {"bar": "missed, with an error in a change of 21% (23% among films), against a bar of 11% and 64% for predicting no change", "least_change_taken_as_resolved": "26%"}, "refractive index": {"bar": "missed, with an error in a change of 4.1% among films, against a bar of 3.5% and 19% for predicting no change", "least_change_taken_as_resolved": "7%"}, "dielectric constant κ": {"bar": "missed, with an error in a change of 37% (45% among films), against a bar of 15% and 90% for predicting no change", "least_change_taken_as_resolved": "57%"}, "Tauc gap": {"bar": "missed, with an error in a change of 23%, against a bar of 9% and 39% for predicting no change", "least_change_taken_as_resolved": "26%"}, "mean bond length": {"bar": "missed, with an error in a change of 2.7% among films, against a bar of 2% and 22% for predicting no change", "least_change_taken_as_resolved": "4%"}, "mean coordination number": {"bar": "missed, with an error in a change of 13% (15% among films), against a bar of 10% and 69% for predicting no change", "least_change_taken_as_resolved": "17%"}}}, "atoms_in_the_cell": {"O": 73, "Ta": 26, "Te": 4}, "density_g_per_cm3": 7.17, "youngs_modulus_gpa": 68.024, "mean_coordination": 5.467, "mean_bond_length_angstrom": 1.969, "formation_energy_ev_per_atom": -2.786, "static_dielectric_constant": 17.855, "refractive_index": 2.087, "tauc_gap_ev": 4.474, "bulk_modulus_gpa": 56.64, "shear_modulus_gpa": 26.166, "electronic_dielectric_constant": 4.168, "hse06_gap_between_levels_at_gamma_ev": 4.682, "failures": [], "structure_from_the_learned_potential": {"cubic_cell_side_angstrom": 11.508, "positions_angstrom": {"O": [[0.709, 10.166, 6.794], [8.11, 6.323, 5.989], [8.083, 2.242, 3.216], [1.308, 5.304, 5.258], [5.097, 9.824, 10.025], [11.043, 7.158, 4.624], [9.499, 10.306, 7.331], [6.683, 10.529, 8.237], [5.937, 0.455, 2.872], [4.823, 8.069, 6.507], [8.351, 11.176, 3.401], [10.918, 1.746, 5.914], [10.6, 5.384, 6.698], [3.981, 3.739, 3.533], [4.67, 7.976, 0.333], [1.495, 7.952, 2.816], [7.295, 5.458, 1.048], [7.111, 1.129, 9.774], [4.351, 3.591, 8.188], [1.427, 3.591, 7.742], [0.358, 5.872, 8.973], [1.845, 8.985, 9.086], [6.352, 10.044, 4.96], [3.421, 0.728, 3.795], [10.636, 9.167, 2.132], [10.655, 1.363, 3.15], [6.878, 2.859, 7.307], [1.213, 7.369, 6.726], [2.685, 4.819, 10.095], [9.216, 7.722, 8.707], [9.224, 4.067, 1.608], [3.401, 11.012, 1.354], [9.656, 11.257, 1.267], [2.352, 8.826, 5.16], [5.122, 5.151, 10.641], [10.558, 10.878, 4.988], [4.918, 5.876, 1.888], [5.875, 2.795, 1.623], [4.769, 0.905, 11.195], [1.071, 10.879, 2.997], [8.65, 7.79, 0.951], [4.307, 0.967, 8.48], [7.363, 10.108, 1.038], [1.42, 6.785, 11.366], [9.669, 5.885, 10.863], [3.196, 6.429, 4.077], [3.723, 10.157, 7.15], [3.893, 7.369, 9.398], [6.678, 4.624, 3.623], [2.908, 5.752, 7.511], [0.967, 0.271, 0.088], [9.669, 1.315, 8.093], [2.829, 10.842, 10.242], [11.041, 9.119, 11.18], [7.131, 6.982, 10.359], [9.725, 4.008, 4.595], [2.445, 2.061, 9.995], [5.724, 0.393, 6.324], [3.112, 2.161, 1.459], [5.888, 6.914, 4.476], [7.133, 8.45, 7.087], [8.584, 3.6, 9.578], [5.703, 2.204, 4.642], [1.998, 9.059, 0.287], [3.486, 2.26, 6.285], [5.209, 4.815, 5.758], [8.98, 6.223, 3.266], [11.34, 11.057, 9.048], [1.269, 0.955, 7.554], [8.64, 9.897, 10.19], [8.3, 1.222, 5.557], [5.832, 5.92, 8.007], [11.124, 6.419, 1.546]], "Ta": [[9.174, 9.492, 0.484], [10.983, 0.185, 7.072], [5.597, 9.873, 6.695], [9.684, 5.896, 5.075], [2.608, 2.118, 8.028], [5.19, 3.046, 6.377], [3.579, 8.814, 10.514], [4.79, 5.562, 3.709], [5.792, 6.409, 0.218], [8.111, 2.197, 8.599], [10.672, 10.933, 3.174], [0.988, 5.337, 7.126], [2.108, 9.091, 7.104], [7.383, 3.746, 2.239], [6.224, 6.778, 6.35], [2.785, 0.958, 11.499], [8.36, 9.384, 8.379], [4.45, 2.118, 2.817], [0.593, 8.037, 1.21], [9.677, 2.152, 4.549], [5.435, 0.166, 9.645], [4.111, 5.426, 8.86], [6.749, 0.464, 4.727], [1.505, 7.177, 4.662], [9.299, 5.963, 1.426], [0.865, 10.324, 10.34]], "Te": [[8.516, 6.037, 9.401], [0.913, 5.145, 10.605], [7.663, 0.353, 1.721], [2.955, 10.532, 3.084]]}}, "structure_relaxed_by_dft": {"cubic_cell_side_angstrom": 11.392, "positions_angstrom": {"O": [[1.011, 10.013, 6.475], [7.718, 6.219, 5.971], [7.925, 2.304, 3.312], [1.114, 5.189, 5.364], [5.249, 9.717, 9.831], [10.768, 7.145, 4.637], [9.577, 9.851, 7.017], [6.799, 10.599, 8.045], [5.968, 0.544, 2.642], [4.568, 8.271, 6.927], [8.327, 11.159, 3.183], [10.913, 1.678, 5.791], [10.349, 5.534, 6.825], [3.775, 3.614, 3.456], [4.911, 8.229, 0.714], [1.372, 8.015, 2.862], [7.08, 5.534, 1.098], [7.215, 1.249, 9.761], [4.287, 3.517, 8.107], [1.451, 3.595, 7.677], [0.265, 5.675, 9.132], [2.135, 8.763, 8.862], [6.187, 10.156, 4.826], [3.548, 0.579, 3.713], [10.529, 9.176, 2.0], [10.58, 1.478, 3.007], [6.913, 2.938, 7.264], [1.131, 7.331, 6.666], [2.626, 4.561, 10.213], [8.866, 7.435, 8.491], [9.02, 4.125, 1.657], [3.423, 10.687, 1.283], [9.651, 11.253, 1.075], [2.627, 8.38, 5.069], [5.226, 4.844, 10.589], [10.521, 10.767, 4.801], [4.655, 5.835, 1.859], [5.761, 2.882, 1.545], [4.751, 0.871, 11.158], [1.162, 10.876, 2.884], [8.47, 7.899, 1.022], [4.449, 0.945, 8.431], [7.305, 10.314, 0.673], [1.391, 6.448, 0.11], [9.409, 5.903, 10.839], [2.756, 6.057, 3.778], [3.654, 10.483, 6.669], [4.082, 7.035, 10.073], [6.449, 4.774, 3.611], [2.768, 5.887, 7.836], [0.942, 0.05, 11.321], [9.618, 0.928, 7.881], [2.923, 10.61, 10.139], [10.972, 8.85, 10.991], [6.927, 7.032, 10.335], [9.622, 4.063, 4.673], [2.445, 1.941, 9.865], [5.832, 0.711, 6.226], [2.939, 1.998, 1.444], [5.213, 6.992, 4.63], [6.937, 8.495, 6.818], [9.041, 3.422, 9.211], [5.631, 2.275, 4.45], [2.035, 8.776, 0.233], [3.481, 2.118, 6.203], [5.018, 4.684, 5.702], [8.708, 6.243, 3.349], [11.354, 10.596, 8.745], [1.243, 0.905, 7.476], [8.715, 9.746, 9.894], [8.329, 1.219, 5.494], [5.6, 5.939, 8.003], [10.887, 6.379, 1.69]], "Ta": [[9.123, 9.491, 0.351], [11.005, 11.347, 6.818], [5.524, 10.094, 6.59], [9.427, 5.901, 5.188], [2.568, 2.084, 7.899], [5.201, 2.9, 6.339], [3.818, 8.802, 10.705], [4.496, 5.437, 3.7], [5.535, 6.383, 0.221], [8.238, 2.085, 8.389], [10.643, 10.92, 2.982], [0.902, 5.417, 7.246], [2.47, 8.94, 6.915], [7.211, 3.821, 2.29], [5.918, 6.824, 6.368], [2.72, 0.824, 11.339], [8.296, 9.228, 8.115], [4.379, 2.057, 2.696], [0.563, 7.883, 1.212], [9.682, 2.2, 4.502], [5.581, 0.225, 9.64], [4.058, 5.197, 9.003], [6.779, 0.644, 4.515], [1.329, 7.015, 4.653], [9.037, 6.065, 1.513], [0.98, 9.939, 10.077]], "Te": [[8.191, 5.914, 9.431], [0.849, 4.86, 10.697], [7.688, 0.561, 1.527], [2.98, 10.298, 3.042]]}}, "run_times": ["melt and quench on the learned potential PET-MAD-S 1.6 (with VASP's single points, to correct its pressure), 6 runs (100 to 103 atoms): 7,101 to 8,762 s each on 4 vCPUs (AMD EPYC).", "r²SCAN+rVV10 relaxation in VASP, 6 runs (100 to 103 atoms): 614 to 2,279 s each on 16 vCPUs (AMD EPYC).", "r²SCAN response to a field in VASP, 4 runs (103 atoms): 1,470 to 2,846 s each on 16 vCPUs (AMD EPYC, Intel Xeon).", "r²SCAN response to a field in VASP (again, by damped steps, as the Born charges had missed their sum rule), 2 runs (103 atoms): 2,002 to 4,770 s each on 16 vCPUs (AMD EPYC, Intel Xeon).", "r²SCAN+rVV10 force constants in VASP, 4 runs (103 atoms): 467 to 2,067 s each on 16 vCPUs (AMD EPYC, Intel Xeon).", "r²SCAN+rVV10 elastic constants in VASP, 6 runs (100 to 103 atoms): 840 to 1,415 s each on 16 vCPUs (AMD EPYC, Intel Xeon).", "HSE06 levels in VASP, 4 runs (103 atoms): 321 to 440 s each on 16 vCPUs (AMD EPYC, Intel Xeon).", "r²SCAN optical spectrum in VASP, 4 runs (103 atoms): 964 to 1,613 s each on 16 vCPUs (AMD EPYC)."]}